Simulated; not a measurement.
{"formula": "La2RhSi3", "space_group": "Fmmm", "property": "plasma frequency and Fermi velocity", "method": {"name": "r²SCAN", "program": "The DFT code and BoltzTraP2 26.3.1", "known_error": "In our tests on 28 metals, its plasma frequencies missed the measured ones by 13% in the median and were mostly too high, most of all in the magnets Fe and FeSn, at 1.7 and 2.6 times the measured."}, "notes": ["BoltzTraP2 interpolated the bands from 2533 irreducible k-points. The sums over the Fermi surface are at 300 K, without spin–orbit coupling. The plasma frequency is Drude's, unscreened. All electrons are taken to have one mean free path λ, which isn't calculated. Correlations that make electrons heavier are left out."], "caution": "The crystal's structure or ground state is in some doubt; see the notes after the results.", "structure": {"cell": {"a": 8.32, "b": 8.723, "c": 14.378}, "sites": [["La", "8f", 0.25, 0.25, 0.25], ["La", "8h", 0, 0.2482, 0], ["Rh", "8i", 0, 0, 0.1666], ["Si", "8i", 0, 0, 0.3335], ["Si", "16n", 0.2494, 0, 0.4165]], "relaxed_in": "r²SCAN", "starting_structure": "a calculated one from the Alexandria database"}, "values": {"plasma_frequency_eV": 1.84, "rms_fermi_velocity_1e5_m_per_s": 3.5, "resistivity_times_mean_free_path_1e-16_ohm_m2": 53.9, "lowest_plasma_frequency_eV": 1.62, "highest_plasma_frequency_eV": 2.08, "resistivity_times_mean_free_path_along_best_axis_1e-16_ohm_m2": 43.5, "resistivity_times_mean_free_path_along_worst_axis_1e-16_ohm_m2": 68.0}, "ground_state": {"method": "r²SCAN", "program": "dft", "energy_above_hull_meV_per_atom": 7, "magnetic_order": "none"}, "notes_on_the_results": {"notes": ["The plasma frequency is 2.08 eV along b, 1.80 along a and 1.62 along c, with a root mean square of 1.84. On their own k-mesh, these sums have 0.23 states per eV and atom at the Fermi level.", "The resistivity times λ is 43.5 × 10⁻¹⁶ Ω m² along b, 55.5 along a and 68.0 along c, with a harmonic mean of 53.9.", "The remaining notes are on the crystal's structure and ground state.", "The crystal lies 7 meV per atom above another structure of this formula, one from the Materials Project in space group P6/mmm."]}, "run_times": {"this_property": ["r²SCAN single point with band energies, 10 runs (12 atoms, 192 k-points): from 10 s (bands at 62 k-points) to 82 s (bands at 1,266 k-points) on 16 vCPUs, summing to 6.0 min.", "BoltzTraP2, band interpolation and Boltzmann transport, 5 runs (12 atoms, 6 bands): from 3 s (62 irreducible k-points) to 31 s (2,533 irreducible k-points) on 4 vCPUs (Intel Xeon), summing to 46 s.", "Together these used 98 vCPU-minutes."]}}